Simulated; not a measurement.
{"formula": "TiTeSe", "space_group": "P2_1/m", "property": "optical response and colour of a metal", "method": {"name": "r²SCAN+rVV10", "program": "dft", "known_error": "In our tests on 21 metals, its reflectance near 633 nm missed the measured one by 4 percentage points in the median, but by 19 to 28 in copper, TiN and AuAl₂, and in an earlier test by 38 in VN."}, "notes": ["The spectrum is that of independent particles, without local fields or spin–orbit coupling. The free electrons' damping isn't calculated, but taken as 0.1 eV. The transitions between bands are smeared by 0.1 eV, and their lifetimes, which would smooth peaks and dips, are left out.", "A reflectance is a flat surface's at normal incidence, and the colour is that of its mirror reflection in daylight. They and ε are means over polarisations. The film is free-standing and has that mean ε, and the sunlight is AM1.5G. The sphere is far smaller than the wavelength, and a value for a range is a mean over photon energy. The dip is the lowest clear local minimum from 390 to 750 nm, and its place is only rough.", "Local fields would change ε most for light polarised perpendicular to its layers.", "The lowest plasmon is taken as the first energy at which ε₁ rises through zero with an ε₂ under 2, or under 5 if that zero is sharp. The strongest peak of energy loss can lie far higher. Over 8 eV ε₁ often grazes zero, so the plasmon can be many eV wide, and another zero could have counted. Its energy hasn't been tested against measurement."], "values": {"unscreened_plasma_energy_of_free_electrons_eV": 1.81, "least_unscreened_plasma_energy_over_polarisations_eV": 0.75, "polarisation_of_plasmon_and_onset": "in the direction in which the crystal conducts best", "lowest_plasmon_eV": 18.63, "interband_onset_eV": null, "reflectance_percent": {"450 nm": 33, "550 nm": 30, "633 nm": 36, "650 nm": 38}, "permittivity_at_633_nm": {"ε1": 3.0, "ε2": 7.5}, "dip_in_reflectance": {"wavelength_nm": 530, "reflectance_percent": 30}, "interband_ε2": {"0.5 eV": 16, "0.75 eV": 24, "1 eV": 25, "1.25 eV": 22, "1.5 eV": 17, "2 eV": 7.4, "3 eV": 9.6, "5 eV": 5.4}, "colour_CIELAB": {"L*": 63, "a*": 6, "b*": -2, "C*": 6}, "sunlight_absorbed_by_an_opaque_piece_percent": 56, "daylight_through_a_10_nm_film_percent": 51, "width_of_hyperbolic_range_eV": 0.0, "absorption_of_a_small_sphere_in_water_um2_per_um3": {"400 to 700 nm": 15, "700 to 1350 nm": 6.0}, "mean_interband_ε2_from_800_to_2500_nm": 22}, "structure": {"cell": {"a": 6.356, "b": 3.648, "c": 6.516, "beta": 92.14}, "sites": [["Ti", "2e", 0.2357, 0.25, 0.0055], ["Te", "2e", 0.5921, 0.25, 0.2635], ["Se", "2e", 0.9071, 0.25, 0.7685]], "relaxed_in": "r²SCAN+rVV10", "starting_structure": "a calculated one from the Open Quantum Materials Database"}, "ground_state": {"method": "r²SCAN+rVV10", "program": "dft", "energy_above_hull_meV_per_atom": 12, "magnetic_order": "none"}, "notes_on_the_results": {"notes": ["The free electrons' plasma energy is 1.81 eV (2.2 along b, 2.1 perpendicular to the bc plane and 0.8 along c). The plasmon is given for light polarised in the direction in which the crystal conducts best. That polarisation's ε₁ first rises through zero at 0.47 eV, but with an ε₂ of 28 that is too damped to count as a plasmon. The lowest zero that is sharp, or has little loss, is the plasmon at 18.63 eV.", "Up to 8 eV, the mean ε₂ of the transitions between bands has local peaks of 25 at 0.9 eV and 12 at 3.7 eV. For light polarised in the direction in which the crystal conducts best, the ε₂ of the transitions between bands is already over 1 at 0.3 eV, the lowest energy that is looked at, so no onset is given. A clear window, in which it stays under 1 just above the plasmon, is looked for only where the plasmon lies under 5 eV.", "At 633 nm, by axis, ε is −0.58 + 9.2i perpendicular to the bc plane, 0.08 + 6.6i along b and 9.5 + 6.6i along c. Depending on the polarisation, the reflectance runs from 32 to 42%, a contrast of 10 points.", "Between 0.5 and 5 eV, a small sphere of it in water absorbs with its most prominent peak at 1.90 eV, where its cross-section for each volume is 18 μm² per μm³ and ε is −0.89 + 6.8i for the polarisation that absorbs most. By 5 eV that cross-section has risen further, to 79. The sphere's plasmon needs ε₁ near −3.5 and a small ε₂.", "From 5.00 eV to 6.02 eV, ε₁ is negative for one polarisation and positive for another, and that is the widest of several such stretches. But to count as hyperbolic it has to be larger in size than ε₂ in both, and no such range is 0.05 eV wide. Within that stretch it comes nearest at 5.24 eV, where ε is −1.4 + 5.1i along a and 1.3 + 5.4i along c.", "The remaining notes are on the crystal's structure and ground state.", "The crystal lies 12 meV per atom above another structure of this formula, one from the Materials Project in space group P3m1."]}, "run_times": {"this_property": ["r²SCAN+rVV10 single point with independent-particle optics (6 atoms, 400 k-points, 200-point k-mesh for the optics, 99 bands, k·p interpolation between the k-points): 2.1 min on 4 vCPUs (Intel Xeon)."]}}